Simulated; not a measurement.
{"what": "Decomposition of AlHCl2 in the gas", "formula": "AlHCl2", "about": "The first step by which one uncharged molecule falls into two, in the gas, which competes with atomic layer deposition. Routes of several steps, chains of radicals, reactions between molecules and those on surfaces weren't searched, and any of them can be far faster. The molecule is a precursor, a co-reactant or a possible by-product of a cycle that deposits a conductor, and may never have been made. Formulas show which atoms are joined, and no multiple bonds.", "method": {"program": "The DFT code, in Gaussian basis sets, with all electrons and scalar relativity (X2C), but for the values that are marked as in plane waves.", "search": "The learned potential OrbMol-v2 searched each species' shapes, conformers and spins. It also ranked the breaking of every bond outside a ring, and the usual eliminations, in which an atom or group moves through a ring of up to six to another that then leaves. It sought the saddles of up to six with low products. DFT followed the loss of each ligand from a metal, and what the potential found likeliest of the rest. Retro-ene steps, those that break two bonds of a ring, and most within one alkyl group weren't searched.", "structures": "The lowest few forms of each low spin, and the saddles, were relaxed in PBE0-D3(BJ), which also gave the harmonic vibrations. That used x2c-TZVPPall on C and H, and the energies' basis on other atoms.", "energies": "Single points on those structures, each with a search for lower electronic states, in x2c-TZVPPall (quadruple zeta from K on) with added diffuse functions, and with no counterpoise correction. Open shells are unrestricted, and so is a singlet where that lowers it. Each species has the spin that is lowest in ωB97M-V, which is the main method, and a saddle has the molecule's. ωB97M(2) is a double hybrid, which can fail badly for a partly filled d shell.", "CCSD(T)": "On restricted Hartree–Fock orbitals, in x2c-TZVPPall, plus MP2's change on going to x2c-QZVPPall with added diffuse functions. Hf to Hg instead have cc-pwCVTZ-PP and cc-pwCVQZ-PP, with core potentials. The valence is correlated, with any shells just under it. It isn't extrapolated to a complete basis.", "plane_waves": "Four functionals that are used on metals' surfaces are shown for comparison, and enter no rate. They are PAW single points on the same structures and spins, with 10 Å or more between periodic images, and cutoffs centred on 510 or 570 eV. RPBE has no dispersion, and optB88-vdW is close kin to rev-vdW-DF2, so their agreement shows little.", "thermal_terms": "An ideal gas of rigid rotors with unscaled harmonic vibrations, in one conformer. The entropy of modes under about 100 cm⁻¹ is damped by Grimme's formula. All the methods share these terms, and the spin–orbit shift.", "charges_and_bond_orders": "Intrinsic charges come from the DFT code's own form of intrinsic atomic orbitals, and bond orders are Wiberg–Mayer indices in similar orbitals.", "rates": "A channel with a saddle has transition-state theory's rate, with no tunnelling. One without is a rough ceiling, as no path was calculated: the equilibrium constant, times the rate at which its products would rejoin at every collision of hard spheres 5 Å across. That ceiling and kT/h cap every channel. A barrier to rejoining, a change of spin or the need to line up can make the real rate lower by powers of ten. Each is then slowed to 100 Pa of N2 by Lindemann and Hinshelwood's formula, with strong collisions and harmonic states. They're forward rates alone, and an error of 10 kJ/mol changes one 8-fold at 300 °C. The shared entropies' error can be tenfold too, and isn't in the spread."}, "check_against_measurements": "A check on 9 measured activation energies (of β-hydride elimination from alkyls of B, Al and Ga, and of the decay of SiH4, Si2H6 and GeH4) missed its marks, as only 5 gave a saddle in PBE0. With ωB97M-V added for such saddles, 9 of the same cases give one, and ωB97M-V is off by a mean of 10 kJ/mol (6.3%), and most on Si2H6, whose saddle lies under its products. Its changes between like molecules are 83% off, and too few are clear for a verdict. On 36 measured main-group bond enthalpies (nearly all to H, halogens or alkyls, and none of them to Ga or In), ωB97M-V is off by a mean of 10 kJ/mol (3.1%), and passes the marks that were set beforehand. Against 5 measured rates of silanes' and aluminium alkyls' eliminations at high pressure, the rates were off by a mean factor of 18.1 in ωB97M-V, 19.8 in PBE0-D3(BJ) and 86.0 in r²SCAN-D4. As free-energy barriers, in ωB97M-V, 8 differences between them of over 0.2 eV (0.68 on average) were 29% off, and 100% had the right sign. So ωB97M-V missed our pass mark (tenfold, with differences under 50% off and 85% right in sign). No transition metal's rate was checked, nor the slowing at low pressure.", "searched": {"starts_of_the_molecule": 20, "channels_ranked_by_the_learned_potential": 4, "saddles_sought": 1, "saddles_that_it_found": 1}, "channels": [{"reaction": "AlHCl2 → AlCl + HCl", "how": "H and Cl join and leave the same Al", "products_less_the_molecule": {"enthalpy_at_298_K_kJ_per_mol": {"ωB97M-V": 204.3, "PBE0-D3(BJ)": 213.1, "r²SCAN-D4": 233.3, "ωB97M(2)": 206.2, "CCSD(T)": 211.9}, "agreement": "They agree on its sign, and span 29 kJ/mol, or 14% of ωB97M-V's.", "the_same_in_plane_waves": {"rev-vdW-DF2": 197.5, "r²SCAN+rVV10": 235.0, "optB88-vdW": 202.8, "RPBE": 188.0}, "PBE0-D3(BJ)_entropy_at_298_K_and_1_bar_J_per_mol_K": 126}, "saddle": {"notes": "It's the lowest of 16 tries with the learned potential, refined in PBE0-D3(BJ). It was followed downhill to both sides in PBE0-D3(BJ).", "over_the_molecule": {"enthalpy_at_298_K_kJ_per_mol": {"ωB97M-V": 289.1, "PBE0-D3(BJ)": 271.2, "r²SCAN-D4": 272.3, "ωB97M(2)": 296.1, "CCSD(T)": 292.5}, "agreement": "They agree on its sign, and span 25 kJ/mol, or 9% of ωB97M-V's.", "the_same_in_plane_waves": {"rev-vdW-DF2": 243.8, "r²SCAN+rVV10": 272.8, "optB88-vdW": 250.2, "RPBE": 243.8}, "PBE0-D3(BJ)_entropy_at_298_K_and_1_bar_J_per_mol_K": 13}, "in_PBE0-D3(BJ)": {"imaginary_wavenumber_cm⁻¹": 1043, "breaking": [{"bond": "Al–H", "length_Å": 1.706, "PBE0_order": 0.63}, {"bond": "Al–Cl", "length_Å": 2.482, "PBE0_order": 0.71}], "forming": [{"bond": "Cl–H", "length_Å": 1.636, "PBE0_order": 0.34}], "atoms_Å": "Al 0.000 0.000 0.000; Cl 1.670 1.292 -1.305; Cl 0.760 -1.929 0.323; H 0.191 1.562 -0.658"}}, "forward_rate_at_300_°C": {"log10_per_s_in_100_Pa_of_N2": {"ωB97M-V": -14.2, "PBE0-D3(BJ)": -12.7, "r²SCAN-D4": -12.8, "ωB97M(2)": -14.8, "CCSD(T)": -14.5}, "in_ωB97M-V": {"at_high_pressure": {"log10_per_s": -12.7, "Arrhenius_energy_kJ_per_mol": 292, "log10_of_the_prefactor_per_s": 14.0}, "log10_of_the_share_of_10_Pa_of_this_reactant_that_this_step_alone_would_split_at_equilibrium": -4.0}}}, {"reaction": "AlHCl2 → AlCl2 + H", "how": "a ligand leaves the metal", "products_less_the_molecule": {"enthalpy_at_298_K_kJ_per_mol": {"ωB97M-V": 357.0, "PBE0-D3(BJ)": 331.0, "r²SCAN-D4": 334.4, "ωB97M(2)": 351.6, "CCSD(T)": 353.7}, "agreement": "They agree on its sign, and span 26 kJ/mol, or 7% of ωB97M-V's.", "the_same_in_plane_waves": {"rev-vdW-DF2": 339.1, "r²SCAN+rVV10": 333.8, "optB88-vdW": 339.6, "RPBE": 319.2}, "PBE0-D3(BJ)_entropy_at_298_K_and_1_bar_J_per_mol_K": 116}, "ceiling_on_the_forward_rate_at_300_°C": {"log10_per_s_in_100_Pa_of_N2": {"ωB97M-V": -19.6, "PBE0-D3(BJ)": -17.4, "r²SCAN-D4": -17.6, "ωB97M(2)": -19.1, "CCSD(T)": -19.3}, "in_ωB97M-V": {"at_high_pressure": {"log10_per_s": -15.9, "Arrhenius_energy_kJ_per_mol": 357, "log10_of_the_prefactor_per_s": 16.6}, "log10_of_the_share_of_10_Pa_of_this_reactant_that_this_step_alone_would_split_at_equilibrium": -11.2}}}, {"reaction": "AlHCl2 → AlHCl + Cl", "how": "a ligand leaves the metal", "products_less_the_molecule": {"enthalpy_at_298_K_kJ_per_mol": {"ωB97M-V": 499.8, "PBE0-D3(BJ)": 480.1, "r²SCAN-D4": 485.0, "ωB97M(2)": 492.8, "CCSD(T)": 490.0}, "agreement": "They agree on its sign, and span 20 kJ/mol, or 4% of ωB97M-V's.", "the_same_in_plane_waves": {"rev-vdW-DF2": 474.1, "r²SCAN+rVV10": 485.5, "optB88-vdW": 471.4, "RPBE": 454.0}, "spin–orbit_shift_within_those_kJ_per_mol (only degenerate radicals' and atoms' first-order lowering)": -3.7, "PBE0-D3(BJ)_entropy_at_298_K_and_1_bar_J_per_mol_K": 135}, "ceiling_on_the_forward_rate_at_300_°C": {"log10_per_s_in_100_Pa_of_N2": {"ωB97M-V": -32.1, "PBE0-D3(BJ)": -30.3, "r²SCAN-D4": -30.8, "ωB97M(2)": -31.4, "CCSD(T)": -31.2}, "in_ωB97M-V": {"at_high_pressure": {"log10_per_s": -28.6, "Arrhenius_energy_kJ_per_mol": 498, "log10_of_the_prefactor_per_s": 16.8}, "log10_of_the_share_of_10_Pa_of_this_reactant_that_this_step_alone_would_split_at_equilibrium": -17.2}}}], "these_channels_together": {"conditions": "10 Pa of the vapour in 100 Pa of N2. In ωB97M-V at 300 °C the fastest is AlHCl2 → AlCl + HCl, which has the rate of its saddle. It's for single molecules, with no oligomer counted.", "fastest_of_them_at_300_°C": "the same in every method", "log10_of_the_forward_rate_per_s": {"100 °C": {"ωB97M-V": -28.0, "PBE0-D3(BJ)": -25.6, "r²SCAN-D4": -25.8, "ωB97M(2)": -29.0, "CCSD(T)": -28.4}, "200 °C": {"ωB97M-V": -19.6, "PBE0-D3(BJ)": -17.8, "r²SCAN-D4": -17.9, "ωB97M(2)": -20.4, "CCSD(T)": -20.0}, "300 °C": {"ωB97M-V": -14.2, "PBE0-D3(BJ)": -12.7, "r²SCAN-D4": -12.8, "ωB97M(2)": -14.8, "CCSD(T)": -14.5}, "400 °C": {"ωB97M-V": -10.5, "PBE0-D3(BJ)": -9.2, "r²SCAN-D4": -9.3, "ωB97M(2)": -11.0, "CCSD(T)": -10.7}}, "spread_across_methods_in_powers_of_ten": {"100 °C": 3.3, "200 °C": 2.6, "300 °C": 2.1, "400 °C": 1.8}, "°C_at_which_the_forward_rate_reaches_0.01_per_s": {"ωB97M-V": "over 800", "PBE0-D3(BJ)": 795, "r²SCAN-D4": 800, "ωB97M(2)": "over 800", "CCSD(T)": "over 800"}, "°C_at_which_AlHCl2 → AlCl + HCl_alone_would_split_1%_of_10_Pa_of_its_reactant_at_equilibrium": {"ωB97M-V": 460, "PBE0-D3(BJ)": 490, "r²SCAN-D4": 565, "ωB97M(2)": 465, "CCSD(T)": 485}}, "species": [{"species": "AlHCl2", "spin_in_ωB97M-V": "singlet", "in_PBE0-D3(BJ)": {"ligands": [{"ligand": "Cl", "count": 2, "distances_Å": {"Al–Cl": [2.081]}, "summed_bond_order": 0.97, "intrinsic_charge_e": -0.36}, {"ligand": "H", "count": 1, "distances_Å": {"Al–H": [1.561]}, "summed_bond_order": 0.88, "intrinsic_charge_e": -0.23}], "centre's_charge_e": {"intrinsic": 0.96, "Bader": 2.33}, "dipole_moment_D": 1.05, "highest_filled_level_eV": -9.34, "orbital_gap_eV": 7.85, "zero_point_energy_kJ_per_mol": 25.9, "entropy_at_298_K_J_per_mol_K": 289, "atoms_Å": "Al 0.000 0.000 0.000; Cl 1.600 0.679 -1.145; Cl 0.069 -1.948 0.728; H -1.218 0.928 0.305"}}, {"species": "AlCl2", "spin_in_ωB97M-V": "doublet", "in_PBE0-D3(BJ)": {"ligands": [{"ligand": "Cl", "count": 2, "distances_Å": {"Al–Cl": [2.101]}, "summed_bond_order": 1.0, "intrinsic_charge_e": -0.36}], "centre's_charge_e": {"intrinsic": 0.72, "Bader": 1.63}, "atoms_Å": "Al 0.000 0.000 0.000; Cl 0.982 0.994 1.569; Cl 0.280 -2.070 -0.223"}}, {"species": "H", "spin_in_ωB97M-V": "doublet"}, {"species": "AlHCl", "spin_in_ωB97M-V": "doublet", "in_PBE0-D3(BJ)": {"ligands": [{"ligand": "Cl", "count": 1, "distances_Å": {"Al–Cl": [2.112]}, "summed_bond_order": 1.01, "intrinsic_charge_e": -0.38}, {"ligand": "H", "count": 1, "distances_Å": {"Al–H": [1.601]}, "summed_bond_order": 0.91, "intrinsic_charge_e": -0.21}], "centre's_charge_e": {"intrinsic": 0.58, "Bader": 1.51}, "atoms_Å": "Al 0.000 0.000 0.000; Cl 1.358 1.402 0.808; H -1.000 0.568 -1.114"}}, {"species": "Cl", "spin_in_ωB97M-V": "doublet"}, {"species": "AlCl", "spin_in_ωB97M-V": "singlet", "in_PBE0-D3(BJ)": {"ligands": [{"ligand": "Cl", "count": 1, "distances_Å": {"Al–Cl": [2.147]}, "summed_bond_order": 1.04, "intrinsic_charge_e": -0.4}], "centre's_charge_e": {"intrinsic": 0.4, "Bader": 0.85}, "atoms_Å": "Al 0.000 0.000 0.000; Cl 1.008 1.030 1.591"}}, {"species": "HCl", "spin_in_ωB97M-V": "singlet", "in_PBE0-D3(BJ)": {"bond_lengths_Å": {"Cl–H": [1.28]}, "atoms_Å": "Cl 0.000 0.000 0.000; H -1.251 0.157 -0.211"}}], "relaxed_again_in_plane_waves": {"method": "From the same search, relaxed in rev-vdW-DF2 with the spin held, and with vibrations by finite differences. Its entropy is harmonic, at 1 bar, with softer modes raised to 50 cm⁻¹.", "species": [{"species": "AlHCl2", "in_rev-vdW-DF2": {"spin": "singlet", "entropy_at_298_K_J_per_mol_K": 290, "wavenumbers_cm⁻¹_(imaginary_as_negative)": "155 430 464 561 640 1965"}}]}, "run_times": ["search over shapes, conformers and spins, with the learned potential OrbMol-v2, 5 runs (2 to 4 atoms): 6 to 15 s each on 4 vCPUs (AMD EPYC, Intel Xeon).", "rev-vdW-DF2 relaxations and vibrations in plane waves, in the DFT code (4 atoms): 478 s on 8 vCPUs (AMD EPYC).", "single points in four functionals in plane waves, in the DFT code, 9 runs (1 to 4 atoms): 42 to 276 s each on 8 vCPUs (AMD EPYC).", "PBE0-D3(BJ) relaxations and vibrations, in the DFT code, 7 runs (1 to 4 atoms): 3 to 49 s each on 4 vCPUs (AMD EPYC).", "single points in four functionals, with PBE0's charges and bond orders, in the DFT code, 8 runs (1 to 4 atoms): 4 to 22 s each on 4 vCPUs (AMD EPYC).", "survey of the ways to fall apart, with the learned potential OrbMol-v2 (4 atoms): 21 s on 4 vCPUs (AMD EPYC).", "CCSD(T) in a triple-zeta basis, and MP2 in a quadruple-zeta one, in the DFT code, 8 runs (1 to 4 atoms): 2 to 12 s each on 4 vCPUs (AMD EPYC).", "search for a saddle point, with the learned potential OrbMol-v2 (4 atoms): 44 s on 4 vCPUs (Intel Xeon).", "PBE0-D3(BJ) saddle search and vibrations, in the DFT code (4 atoms): 61 s on 4 vCPUs (AMD EPYC)."]}